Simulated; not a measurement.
{"series": "Light impurities in RhAl, between the sites", "what_changes": "the guest", "about": "These values are gathered from the members' own records, and the series may have further members that aren't given here. A pair of members is compared in the methods that have both. The methods disagree on it if two put it in opposite orders, each by more than any stated margin, and it's otherwise too close to tell if one is within that margin. Signs are counted likewise. A percentage is null where the mean size is within the margin. Agreement between methods doesn't show that they're right.", "quantities": [{"quantity": "the static solution energy from the guest's element, in eV", "methods_and_checks": ["Calculated in VASP, in an ideal crystal, at r²SCAN's structures, which began from learned potentials' searches. The other methods are single points. We found no sound measurement for this sort of guest and host, so these values are unchecked."], "members": [{"member": "H", "note": "The guest's element is taken as H₂ gas. Its own record lists a doubt.", "r²SCAN": 1.41, "r²SCAN+rVV10": 1.4, "PBEsol": 1.16, "RPBE": 1.41}, {"member": "He", "note": "The guest's element is taken as He gas. Its own record lists a doubt.", "r²SCAN": 5.55, "r²SCAN+rVV10": 5.58, "PBEsol": 5.35, "RPBE": 5.4}, {"member": "B", "note": "The guest's element is taken as α-rhombohedral B. Its own record lists a doubt.", "r²SCAN": 4.03, "r²SCAN+rVV10": 4.1, "PBEsol": 3.87, "RPBE": 3.58}, {"member": "C", "note": "The guest's element is taken as diamond, which is not its standard state. Its own record lists a doubt.", "r²SCAN": 4.49, "r²SCAN+rVV10": 4.55, "PBEsol": 4.29, "RPBE": 4.02}, {"member": "N", "note": "The guest's element is taken as N₂ gas. Its own record lists a doubt.", "r²SCAN": 2.96, "r²SCAN+rVV10": 2.88, "PBEsol": 2.65, "RPBE": 3.06}, {"member": "O", "note": "The guest's element is taken as O₂ gas. Its own record lists a doubt.", "r²SCAN": 0.31, "r²SCAN+rVV10": 0.27, "PBEsol": 0.35, "RPBE": 0.53}, {"member": "F", "note": "The guest's element is taken as F₂ gas. Its own record lists a doubt.", "r²SCAN": 0.85, "r²SCAN+rVV10": 0.84, "PBEsol": 1.07, "RPBE": 1.13}, {"member": "P", "note": "The guest's element is taken as P₂ gas, which is not its standard state. Its own record lists a doubt.", "r²SCAN": 4.91, "r²SCAN+rVV10": 4.84, "PBEsol": 4.32, "RPBE": 4.44}, {"member": "S", "note": "The guest's element is taken as S₂ gas, which is not its standard state. Its own record lists a doubt.", "r²SCAN": 5.13, "r²SCAN+rVV10": 5.06, "PBEsol": 4.49, "RPBE": 4.69}, {"member": "Cl", "note": "The guest's element is taken as Cl₂ gas. Its own record lists a doubt.", "r²SCAN": 7.21, "r²SCAN+rVV10": 7.16, "PBEsol": 6.68, "RPBE": 6.82}, {"member": "Ar", "note": "The guest's element is taken as Ar gas. Its own record lists a doubt.", "r²SCAN": 13.38, "r²SCAN+rVV10": 13.34, "PBEsol": 12.59, "RPBE": 12.82}, {"member": "Br", "note": "The guest's element is taken as Br₂ gas, which is not its standard state. Its own record lists a doubt.", "r²SCAN": 9.47, "r²SCAN+rVV10": 9.44, "PBEsol": 8.74, "RPBE": 8.82}, {"member": "I", "note": "The guest's element is taken as I₂ gas, which is not its standard state. Its own record lists a doubt.", "r²SCAN": 12.53, "r²SCAN+rVV10": 12.49, "PBEsol": 11.51, "RPBE": 11.43}], "agreement": {"margin": 0.03, "all methods": {"on_each_member's_sign": {"agree": 13, "disagree": 0}, "on_each_pair's_order": {"agree": 77, "disagree": 0, "too_close_to_tell": 1}}, "r²SCAN+rVV10 against r²SCAN": {"on_each_member's_sign": {"agree": 13, "disagree": 0}, "on_each_pair's_order": {"agree": 78, "disagree": 0}, "mean_difference": -0.0215, "mean_absolute_difference_as_percent_of_the_mean_size": 0.8, "mean_absolute_difference_in_changes_between_members_as_percent_of_their_mean_size": 1.2}, "PBEsol against r²SCAN": {"on_each_member's_sign": {"agree": 13, "disagree": 0}, "on_each_pair's_order": {"agree": 77, "disagree": 0, "too_close_to_tell": 1}, "mean_difference": -0.397, "mean_absolute_difference_as_percent_of_the_mean_size": 7.9, "mean_absolute_difference_in_changes_between_members_as_percent_of_their_mean_size": 8.8}, "RPBE against r²SCAN": {"on_each_member's_sign": {"agree": 13, "disagree": 0}, "on_each_pair's_order": {"agree": 78, "disagree": 0}, "mean_difference": -0.314, "mean_absolute_difference_as_percent_of_the_mean_size": 7.3, "mean_absolute_difference_in_changes_between_members_as_percent_of_their_mean_size": 9.4}}}, {"quantity": "the static migration barrier in the easiest direction, in eV", "methods_and_checks": [{"for": ["H"], "about": "Calculated in VASP, in an ideal crystal, at r²SCAN's structures, which began from learned potentials' searches. The other methods are single points. A check against measurements of hydrogen in compounds had too few cases for a verdict."}, {"for": ["He", "F", "P", "S", "Cl", "Ar", "Br", "I"], "about": "Calculated in VASP, in an ideal crystal, at r²SCAN's structures, which began from learned potentials' searches. The other methods are single points. We found no sound measurement for this sort of guest and host, so these values are unchecked."}, {"for": ["B", "C", "N", "O"], "about": "Calculated in VASP, in an ideal crystal, at r²SCAN's structures, which began from learned potentials' searches. The other methods are single points. A check against measurements of B, C, N or O in compounds had too few cases for a verdict."}], "members": [{"member": "H", "note": "Its own record lists a doubt.", "r²SCAN": 0.35, "r²SCAN+rVV10": 0.35, "PBEsol": 0.37, "RPBE": 0.35}, {"member": "He", "note": "With vacancies in equilibrium, r²SCAN has at most about 10^-14 of the guests as interstitials at 400 °C. Its own record lists a doubt.", "r²SCAN": 0.49, "r²SCAN+rVV10": 0.49, "PBEsol": 0.43, "RPBE": 0.41}, {"member": "B", "note": "With vacancies in equilibrium, r²SCAN has at most about 10^-7 of the guests as interstitials at 400 °C. Its own record lists a doubt.", "r²SCAN": 0.72, "r²SCAN+rVV10": 0.72, "PBEsol": 0.58, "RPBE": 0.6}, {"member": "C", "note": "Its own record lists a doubt.", "r²SCAN+rVV10": 0.45, "PBEsol": 0.43, "RPBE": 0.39}, {"member": "N", "note": "With vacancies in equilibrium, r²SCAN has at most about 10^-3 of the guests as interstitials at 400 °C. Its own record lists a doubt.", "r²SCAN": 0.17, "r²SCAN+rVV10": 0.17, "PBEsol": 0.15, "RPBE": 0.12}, {"member": "O", "note": "With vacancies in equilibrium, r²SCAN has at most about 10^-4 of the guests as interstitials at 400 °C. Its own record lists a doubt.", "r²SCAN": 0.36, "r²SCAN+rVV10": 0.34, "PBEsol": 0.16, "RPBE": 0.32}, {"member": "F", "note": "With vacancies in equilibrium, r²SCAN has at most about 10^-7 of the guests as interstitials at 400 °C. Its own record lists a doubt.", "r²SCAN": 0.63, "r²SCAN+rVV10": 0.62, "PBEsol": 0.43, "RPBE": 0.48}, {"member": "P", "note": "With vacancies in equilibrium, r²SCAN has at most about 10^-23 of the guests as interstitials at 400 °C. Its own record lists a doubt.", "r²SCAN": 0.59, "r²SCAN+rVV10": 0.59, "PBEsol": 0.59, "RPBE": 0.55}, {"member": "S", "note": "With vacancies in equilibrium, r²SCAN has at most about 10^-13 of the guests as interstitials at 400 °C. Its own record lists a doubt.", "r²SCAN": 0.6, "r²SCAN+rVV10": 0.61, "PBEsol": 0.61, "RPBE": 0.55}, {"member": "Cl", "note": "With vacancies in equilibrium, r²SCAN has at most about 10^-19 of the guests as interstitials at 400 °C. Its own record lists a doubt.", "r²SCAN": 0.4, "r²SCAN+rVV10": 0.4, "PBEsol": 0.37, "RPBE": 0.36}, {"member": "Ar", "note": "With vacancies in equilibrium, r²SCAN has at most about 10^-37 of the guests as interstitials at 400 °C. Its own record lists a doubt.", "r²SCAN": 0.25, "r²SCAN+rVV10": 0.25, "PBEsol": 0.21, "RPBE": 0.18}, {"member": "Br", "note": "With vacancies in equilibrium, r²SCAN has at most about 10^-27 of the guests as interstitials at 400 °C. Its own record lists a doubt.", "r²SCAN": 0.7, "r²SCAN+rVV10": 0.71, "PBEsol": 0.69, "RPBE": 0.63}, {"member": "I", "note": "With vacancies in equilibrium, r²SCAN has at most about 10^-40 of the guests as interstitials at 400 °C. Its own record lists a doubt.", "r²SCAN": 0.73, "r²SCAN+rVV10": 0.73, "PBEsol": 0.73, "RPBE": 0.66}]}, {"quantity": "log₁₀ of a lone interstitial's diffusivity in m²/s, in the fastest direction at 400 °C, by transition-state theory with the guest's own vibrations", "methods_and_checks": [{"for": ["H"], "about": "Calculated in VASP, in an ideal crystal, at r²SCAN's structures, which began from learned potentials' searches. The other methods are single points. A check against measurements of hydrogen in compounds had too few cases for a verdict."}, {"for": ["He", "F", "P", "S", "Cl", "Ar", "Br", "I"], "about": "Calculated in VASP, in an ideal crystal, at r²SCAN's structures, which began from learned potentials' searches. The other methods are single points. We found no sound measurement for this sort of guest and host, so these values are unchecked."}, {"for": ["B", "C", "N", "O"], "about": "Calculated in VASP, in an ideal crystal, at r²SCAN's structures, which began from learned potentials' searches. The other methods are single points. A check against measurements of B, C, N or O in compounds had too few cases for a verdict."}], "members": [{"member": "H", "note": "Its own record lists a doubt.", "r²SCAN": -9.3, "r²SCAN+rVV10": -9.3, "PBEsol": -9.4, "RPBE": -9.3}, {"member": "He", "note": "With vacancies in equilibrium, r²SCAN has at most about 10^-14 of the guests as interstitials at 400 °C. Its own record lists a doubt.", "PBEsol": -9.2, "RPBE": -9.0}, {"member": "B", "note": "With vacancies in equilibrium, r²SCAN has at most about 10^-7 of the guests as interstitials at 400 °C. Its own record lists a doubt.", "r²SCAN": -11.7, "r²SCAN+rVV10": -11.7, "PBEsol": -10.7, "RPBE": -10.8}, {"member": "C", "note": "Its own record lists a doubt.", "PBEsol": -9.5, "RPBE": -9.2}, {"member": "N", "note": "With vacancies in equilibrium, r²SCAN has at most about 10^-3 of the guests as interstitials at 400 °C. Its own record lists a doubt.", "r²SCAN": -8.1, "r²SCAN+rVV10": -8.1, "PBEsol": -7.9, "RPBE": -7.8}, {"member": "O", "note": "With vacancies in equilibrium, r²SCAN has at most about 10^-4 of the guests as interstitials at 400 °C. Its own record lists a doubt.", "r²SCAN": -9.3, "r²SCAN+rVV10": -9.1, "PBEsol": -7.8, "RPBE": -8.9}, {"member": "F", "note": "With vacancies in equilibrium, r²SCAN has at most about 10^-7 of the guests as interstitials at 400 °C. Its own record lists a doubt.", "r²SCAN": -11.2, "r²SCAN+rVV10": -11.2, "PBEsol": -9.7, "RPBE": -10.1}, {"member": "P", "note": "With vacancies in equilibrium, r²SCAN has at most about 10^-23 of the guests as interstitials at 400 °C. Its own record lists a doubt.", "r²SCAN": -11.3, "r²SCAN+rVV10": -11.3, "PBEsol": -11.3, "RPBE": -10.9}, {"member": "S", "note": "With vacancies in equilibrium, r²SCAN has at most about 10^-13 of the guests as interstitials at 400 °C. Its own record lists a doubt.", "r²SCAN": -11.4, "r²SCAN+rVV10": -11.5, "PBEsol": -11.5, "RPBE": -11.0}, {"member": "Cl", "note": "With vacancies in equilibrium, r²SCAN has at most about 10^-19 of the guests as interstitials at 400 °C. Its own record lists a doubt.", "r²SCAN": -9.9, "r²SCAN+rVV10": -9.9, "PBEsol": -9.7}, {"member": "Ar", "note": "With vacancies in equilibrium, r²SCAN has at most about 10^-37 of the guests as interstitials at 400 °C. Its own record lists a doubt.", "r²SCAN": -8.9, "r²SCAN+rVV10": -8.9, "PBEsol": -8.6, "RPBE": -8.4}, {"member": "Br", "note": "With vacancies in equilibrium, r²SCAN has at most about 10^-27 of the guests as interstitials at 400 °C. Its own record lists a doubt.", "r²SCAN": -12.4, "r²SCAN+rVV10": -12.5, "PBEsol": -12.3, "RPBE": -11.9}, {"member": "I", "note": "With vacancies in equilibrium, r²SCAN has at most about 10^-40 of the guests as interstitials at 400 °C. Its own record lists a doubt.", "r²SCAN": -12.6, "r²SCAN+rVV10": -12.6, "PBEsol": -12.6, "RPBE": -12.1}]}]}